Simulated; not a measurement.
{"formula": "C4H3AgN2O", "space_group": "P2_1/c", "property": "lattice thermal conductivity", "of": {"temperature_K": 600}, "method": {"name": "the phonons' Boltzmann equation with three-phonon, four-phonon and isotope scattering, and wave-like tunnelling between branches, on forces from r²SCAN+rVV10", "program": "The DFT code, phono3py 4.13 and FourPhonon 1.3, with our own scripts for the force constants", "known_error": "In our tests near 300 K, some in PBEsol, crystals that were too anharmonic for this method or had imaginary modes came out at 0.3 to 4 times the measured value."}, "notes": ["Wavevectors q are in the reciprocal axes of the conventional cell.", "The remaining notes are on the crystal's structure and ground state.", "r²SCAN+rVV10 puts Cu's and Ag's filled d levels too high, so such a compound's gap is typically 0.6 to 1.1 eV too narrow, and can close."], "caution": "Some of these results are doubtful; see the notes after them.", "values": {"conductivity_W_per_m_K": null}, "structure": {"cell": {"a": 7.391, "b": 5.295, "c": 12.61, "beta": 119.17}, "sites": [["Ag", "4e", 0.1308, 0.238, 0.0452], ["C", "4e", 0.1667, 0.1968, 0.8058], ["C", "4e", 0.2745, 0.6591, 0.4314], ["C", "4e", 0.3331, 0.6129, 0.2609], ["C", "4e", 0.3652, 0.7463, 0.361], ["O", "4e", 0.2679, 0.7156, 0.0138], ["N", "4e", 0.1869, 0.0796, 0.9039], ["N", "4e", 0.2254, 0.1085, 0.7282], ["H", "4e", 0.0955, 0.1185, 0.2873], ["H", "4e", 0.3883, 0.6806, 0.2008], ["H", "4e", 0.4536, 0.5795, 0.8866]], "relaxed_in": "r²SCAN+rVV10", "starting_structure": "a measured one from the Crystallography Open Database"}, "ground_state": {"method": "r²SCAN+rVV10", "program": "dft", "energy_above_hull_meV_per_atom": 249, "magnetic_order": "none"}, "notes_on_the_results": {"notes": ["The conductivity isn't settled, since the calculation gives its phonons a mean width of 19.5% of their frequencies, counting none as over 100%, which is too wide for the method, whose limit is 8%. That width may be the method's error, since the crystal has stiff bonds, with phonons up to 3217 cm⁻¹, and where such bonds swing, as in a molecular ion, this method can overstate four-phonon scattering. Without four-phonon scattering, whose calculated rates are unsure once they are so high, the mean width would be 6.4%. The fitted force constants give no imaginary phonon.", "Much of the heat would pass by tunnelling between modes, which this method overestimates in a crystal of weakly bound layers, chains or molecules. The solution itself came to 1.08 W/(m K), as a mean over directions. That and the figures below may be far off, and count as no values. In our tests, crystals that were too anharmonic mostly came out at 0.4 to 0.9 times their measured conductivities, but CuI at 4 times. The force constants were fitted to the forces in 70 randomly displaced supercells, with Born charges found by perturbation theory with r²SCAN.", "By direction, the solution came to 0.85 W/(m K) along a, 1.34 along b and 1.39 along c, and its principal values are 0.48, 1.34 and 1.41. The lowest lies 10° from the normal to b and c. The lowest isn't settled, since much of it is tunnelling between modes, which this method overestimates across weakly bound layers or chains.", "The heat capacity is 2.85 MJ/(m³ K). In displacements as large as classical thermal motion's, the cubic forces are 18% of the harmonic ones. The strongest bonds set that figure, which says little of a loosely held atom. Over all the modes, most of which carry little heat, the phonons' widths are on average 19.5% of their frequencies, and would be 6.4% without four-phonon scattering. Four-phonon collisions make 38% of the scattering of those that carry the heat.", "Half of the heat is carried by phonons below 40 cm⁻¹, and nine tenths below 217, in a spectrum that reaches 3217 and whose widest gap runs from 1652 to 3159. Half is carried by free paths of over 1.3 nm, in modes that hold 0.83% of the heat capacity. Half is carried by phonons that are faster than 1.7 km/s, and half by those that live longer than 0.86 ps. These medians follow whichever modes still carry the heat, so more scattering can raise them.", "By frequency, in steps of 50 cm⁻¹ from zero, the shares of the heat are 53, 16, 5, 10, 11, 0, 0, 0 and 1%, with 5% above 450. By branch, counted from the lowest at each wavevector, the first 6 carry 26, 13, 10, 2, 1 and 1%, and the other 126 together 47%.", "These are the 8 modes with the largest shares of the heat on this mesh of 105 wavevectors, each with its number of equivalent wavevectors, its frequency, speed and lifetime, and their joint share: branch 1 at q = (1/5, 0, 0), ×2, 13 cm⁻¹, 2.4 km/s, 9.8 ps, 12.1%; branch 3 at q = (0, 1/7, 0), ×2, 30 cm⁻¹, 2.7 km/s, 3.4 ps, 4.9%; branch 2 at q = (1/5, 0, 0), ×2, 20 cm⁻¹, 1.9 km/s, 4.6 ps, 3.8%; branch 1 at q = (1/5, 0, −1/3), ×2, 19 cm⁻¹, 2.0 km/s, 3.7 ps, 3.0%; branch 1 at q = (0, 0, 1/3), ×2, 20 cm⁻¹, 2.0 km/s, 3.2 ps, 3.0%; branch 3 at q = (1/5, 0, 0), ×2, 29 cm⁻¹, 2.1 km/s, 2.7 ps, 2.7%; branch 9 at q = (0, 0, 1/3), ×2, 58 cm⁻¹, 3.4 km/s, 0.93 ps, 2.5%; branch 1 at q = (1/5, 1/7, −1/3), ×4, 25 cm⁻¹, 1.6 km/s, 2.3 ps, 2.2%. The modes nearest Γ also stand for the longer waves that the mesh misses, so their shares, and those of the lowest frequencies, depend on the mesh. The four-phonon rates are sampled at random, so the lifetime and share of a mode that is scattered mostly that way can be far off.", "It would be 14% higher without four-phonon scattering, the same with one isotope of each element, and the same by relaxation times, which treat every collision as resisting the flow. Tunnelling between modes gives 85% of it, or 0.92 W/(m K), which is left out of the shares of the heat above. Our own correction for the longest sound waves, which phono3py's mesh samples poorly, gives 3% of the conductivity. In grains of 100 nm, whose walls scatter every phonon, it is 1.07 W/(m K), or 99% as much. That includes 0.92 W/(m K) of tunnelling, which was calculated again with the walls' scattering added to the modes' widths. Of the heat in those grains, tunnelling aside, half is carried below 47 cm⁻¹ and nine tenths below 219, and the lowest three branches carry 46%. Tunnelling isn't calculated again for the mean values without four-phonon scattering and with one isotope of each element, but is held at 0.92 W/(m K).", "By the fitted force constants, the lowest optical mode at Γ is 33 cm⁻¹, moving the atoms mostly along b, with 79% of its kinetic energy on Ag; and the lowest mode of the waves that double the cell, at q = (1/2, 0, 0), is 22 cm⁻¹, moving the atoms mostly along c, with 72% of its kinetic energy on Ag, 13% on C and 11% on N. Under 40 cm⁻¹ the fit can be off by tens of cm⁻¹, and can hide a weak instability. A mode can be low because its atoms are heavy, so these shares needn't show which atom is held most loosely.", "At 600 K its phonons are strongly damped. Heat then also shifts their frequencies, which is left out, and can change the value by a third or more. The widths and the four-phonon share may be too high, and the conductivity too low, since the crystal has stiff bonds, with phonons up to 3217 cm⁻¹, and where such bonds swing, as in a molecular ion, this method can overstate four-phonon scattering. Hydrogen's zero-point motion is large, and its effect on the force constants is left out. In our test, r²SCAN gave LiH 1.5 times its measured conductivity, and NaH 3 times a pressed pellet's.", "A separate calculation of its harmonic spectrum, by frozen waves, found no imaginary mode at its own wavevectors.", "The remaining notes are on the crystal's structure and ground state.", "Its volume ends 6% smaller than in the measured structure from which it began. The calculation leaves out thermal and zero-point expansion."]}, "run_times": {"this_property": ["Drawing of randomly displaced supercells: 6 s on 4 vCPUs (Intel Xeon).", "r²SCAN+rVV10 single point, 74 runs: from 5 s (132 atoms, 2 k-points) to 31 s (220 atoms, 2 k-points) on 16 vCPUs, summing to 19 min.", "r²SCAN DFPT permittivity and Born charges with their ground state (44 atoms, 36 k-points, further k-points of its own for the field's response): 32 s on 16 vCPUs (AMD EPYC).", "phono3py and FourPhonon, phonon Boltzmann transport with three-phonon scattering and randomly sampled four-phonon processes, after a fit of force constants to given forces (44 atoms, 105 three-phonon q-points): 16 min on 16 vCPUs (Intel Xeon).", "Together these used 9.5 vCPU-hours."]}}